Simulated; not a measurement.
{"formula": "Ca2Co", "space_group": "I4/mmm", "property": "altermagnetism and spin splitting", "method": {"name": "r²SCAN", "program": "dft", "known_error": "Its classing of a given order agreed with a second analysis for all 137 antiferromagnets in our tests, so it is as sure as the calculated order and structure."}, "notes": ["The remaining notes are on the crystal's structure and ground state.", "r²SCAN puts the magnetic metals Cr, Fe and Co too low in energy beside many of their compounds, so one that has been made can seem unstable, most of all where that element is among its competing phases.", "r²SCAN can give a metal moments that are too large, or that the real one lacks, and can choose the wrong order."], "caution": "The crystal's structure or ground state is in some doubt; see the notes after the results.", "values": {"is_altermagnet": false, "largest_spin_moment_within_a_sphere_μB": 1.63}, "structure": {"cell": {"a": 3.624, "c": 12.796}, "sites": [["Ca", "4e", 0, 0, 0.372], ["Co", "2a", 0, 0, 0]], "relaxed_in": "r²SCAN", "starting_structure": "a guess, made by putting other elements into a structure that a learned potential had relaxed, and scaling its cell"}, "ground_state": {"method": "r²SCAN", "program": "dft", "energy_above_hull_meV_per_atom": 260, "magnetic_order": "antiferromagnetic"}, "notes_on_the_results": {"notes": ["In the calculated order, spins are parallel out to 5.12 Å, and opposed in all of the Co–Co pairs at 6.89 Å and in none at 7.25 Å. The real crystal's pattern can be another.", "It isn't an altermagnet, since a translation takes one spin's atoms to the other's, which makes the two spins' bands the same at every k-point. None of the orders that were searched is one.", "The remaining notes are on the crystal's structure and ground state.", "Another structure of this formula, one from OQMD in space group C2/m, lies 155 meV per atom below the crystal."]}}